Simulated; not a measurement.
{"formula": "Y5Fe2", "space_group": "C2/c", "property": "Bader charges", "method": {"name": "r²SCAN, with Bader's analysis of the density", "program": "our DFT code", "known_error": "In our tests on over 100 crystals, our DFT code's and VASP's mean charges of an element differed by 0.01 e in the median, and by about 0.3 e at most, in perchlorates, where our DFT code's match a calculation with all the electrons."}, "notes": ["Sites are numbered by element in the order of the structure's list, and are given only where an element's atoms differ by 0.05 e or more.", "A Bader charge is not an oxidation state: in a salt it's usually smaller, and in an alloy it also counts how the atoms share the space.", "Our own script averages the atoms' charges, and gives any maximum of the density on a bond between two like atoms of a non-metal or metalloid to those atoms.", "Electrons between the atoms, as in an electride, count as an atom's unless the density has a maximum there.", "The remaining notes are on the crystal's structure and ground state.", "r²SCAN puts the magnetic metals Cr, Fe and Co too low in energy beside many of their compounds, so one that has been made can seem unstable, most of all where that element is among its competing phases.", "r²SCAN can give a metal moments that are too large, or that the real one lacks, and can choose the wrong order."], "caution": "The crystal's structure or ground state is in some doubt; see the notes after the results.", "structure": {"cell": {"a": 15.924, "b": 6.397, "c": 7.389, "beta": 95.87}, "sites": [["Y", "4e", 0, 0.0872, 0.25], ["Y", "8f", 0.0919, 0.3807, 0.9157], ["Y", "8f", 0.219, 0.0744, 0.3201], ["Fe", "8f", 0.1065, 0.2033, 0.575]], "relaxed_in": "r²SCAN", "starting_structure": "a guess, made by putting other elements into another crystal's structure, and relaxing or resizing it with learned potentials"}, "values": {"mean_charges_e": {"Y": 1.04, "Fe": -2.6}, "charges_of_unlike_sites_e": {"Y1": 1.09, "Y2": 1.12, "Y3": 0.94}, "mean_basin_volumes_Å3": {"Y": 22.6, "Fe": 37.1}}, "ground_state": {"method": "r²SCAN", "program": "our DFT code", "energy_above_hull_meV_per_atom": 164, "magnetic_order": "antiferromagnetic"}, "notes_on_the_results": {"notes": ["The remaining notes are on the crystal's structure and ground state.", "Against the structure on which the magnetic orders were first compared, the lowest one's relaxation strains the crystal by up to 3.5% and shifts atoms by up to 0.13 Å."]}, "run_times": {"this_property": ["Our DFT code, r²SCAN single point with Bader charges (28 atoms, 144 k-points, spin-polarised): 2.7 min on 16 vCPUs (Intel Xeon)."]}}